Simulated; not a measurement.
{"formula": "Sr4ScIn5", "space_group": "P4/mmm", "property": "relaxed structure and formation energy", "method": {"name": "r²SCAN", "program": "dft", "known_error": "On alloys and other crystals with few anions or none in our tests, it missed measured formation enthalpies by 0.05 eV per atom and volumes by 1.5% on average. Its competing phases and elements may have used any of our builds. Put on one zero, their energies agreed within 0.13 meV per atom in nine of ten, but about one magnetic run in fifty ended in another state."}, "notes": ["The hull is built from a list of measured and predicted phases of these elements, in the same method. Most of those were relaxed by a learned potential and then loosely by DFT, which in a few left the potential's cell as it was.", "In our tests the cohesive energies of 22 transition metals missed by 0.4 eV per atom on average, and a compound carries its elements' errors in proportion.", "The states at the Fermi level are averaged over about 0.1 eV.", "A label such as Sr1 counts that element's sites, in the structure's order.", "The formation energy is relative to fcc Sr (ferromagnetic in r²SCAN, unlike the real metal; the moments lower that metal by about 8 meV per Sr atom), hcp Sc (ferromagnetic in r²SCAN, unlike the real metal; the moments lower that metal by about 40 meV per Sc atom) and tetragonal In.", "Our list of phases has no other structure of this formula, so none was compared."], "values": {"formation_energy_eV_per_atom": -0.517, "energy_above_hull_meV_per_atom": 46, "cohesive_energy_eV_per_atom": 2.84, "band_gap_eV": 0.0, "states_at_fermi_level_per_eV_per_atom": 0.52, "unenhanced_sommerfeld_coefficient_mJ_per_K2_per_mol_of_atoms": 1.23, "density_g_per_cm3": 5.23, "volume_Å3_per_atom": 30.79, "magnetic_order": "none", "dimensions_of_bonding": 3, "is_polar": false, "nearest_neighbours_Å": {"In–In": 3.09, "Sc–In": 3.15, "Sr–In": 3.47}, "neighbours": {"Sr1": "8 In (4 at 3.50 and 4 at 3.53 Å), 1 Sc at 3.76 Å and 4 Sr at 3.89 Å", "Sr2": "8 In (4 at 3.47 and 4 at 3.48 Å) and 4 Sr at 3.89 Å", "Sc": "8 In at 3.15 Å and 2 Sr at 3.76 Å", "In1": "8 Sr at 3.48 Å", "In2": "1 In at 3.09 Å, 4 Sc at 3.15 Å and 4 Sr at 3.53 Å", "In3": "8 Sr (4 at 3.47 and 4 at 3.50 Å)"}, "shortest_distances_of_other_pairs_Å": {"Sc–Sc": 3.89}, "lowest_mixture_of_other_formulas": [{"formula": "SrIn", "space_group": "Fdd2", "share_of_atoms": 0.8, "formation_energy_eV_per_atom": -0.564, "structure_is_from": "the Materials Project"}, {"formula": "ScIn", "space_group": "P4/mmm", "share_of_atoms": 0.2, "formation_energy_eV_per_atom": -0.556, "structure_is_from": "the Materials Project"}], "energy_above_that_mixture_meV_per_atom": 46}, "structure": {"cell": {"a": 3.887, "c": 20.376}, "sites": [["Sr", "2g", 0, 0, 0.1848], ["Sr", "2g", 0, 0, 0.3952], ["Sc", "1a", 0, 0, 0], ["In", "1d", 0.5, 0.5, 0.5], ["In", "2h", 0.5, 0.5, 0.0759], ["In", "2h", 0.5, 0.5, 0.2912]], "relaxed_in": "r²SCAN", "before_relaxation": {"source": "a calculated one from the Alexandria database", "space_group": "P4/mmm", "cell": {"a": 3.746, "c": 22.117}, "sites": [["Sr", "2g", 0, 0, 0.1787], ["Sr", "2g", 0, 0, 0.393], ["Sc", "1a", 0, 0, 0], ["In", "1d", 0.5, 0.5, 0.5], ["In", "2h", 0.5, 0.5, 0.0749], ["In", "2h", 0.5, 0.5, 0.2849]]}}, "notes_on_the_results": {"notes": ["DFT reaches this structure both by itself and after a learned potential has taken the relaxation's first steps. No distortion of lower symmetry was looked for, except any that an order of spins or orbitals brings, so the crystal may be unstable against one.", "No lower state came from starting with parallel or opposed spins."]}, "run_times": {"relaxation_and_ground_state": ["The learned potential PET-MAD, first guess at the structure, which DFT may not use (10 atoms): 13 s on 4 vCPUs (AMD EPYC).", "r²SCAN single point, 8 runs (10 atoms): from 10 s (100 k-points, light settings) to 25 s (32 k-points, spin-polarised) on 4 vCPUs (AMD EPYC), summing to 2.3 min.", "r²SCAN single point, 3 runs (20 atoms, spin-polarised, light settings): from 10 s to 13 s (both of those: 81 k-points) on 16 vCPUs (AMD EPYC), summing to 34 s.", "r²SCAN relaxation, 3 runs (10 atoms): from 8 s (128 k-points, 4 steps) to 18 s (50 k-points, spin-polarised, 6 steps) on 16 vCPUs (AMD EPYC), summing to 41 s.", "r²SCAN relaxation (10 atoms, 50 k-points, 2 steps): 10 s on 4 vCPUs (AMD EPYC).", "r²SCAN single point with band energies (10 atoms, 144 k-points, bands at 96 k-points): 13 s on 16 vCPUs (AMD EPYC).", "Together these used 34 vCPU-minutes."]}}